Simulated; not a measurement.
{"formula": "ZrPtCu", "space_group": "I4mm", "property": "electric field gradients and quadrupole couplings", "method": {"name": "r²SCAN", "program": "dft", "known_error": "These runs use's own PAW data, which differ from the ground state's."}, "notes": ["The gradients are for atoms at rest. Vzz is the tensor's principal value of largest size. A coupling is the size of eQVzz/h, for the isotope's tabulated quadrupole moment Q (Stone, IAEA, INDC(NDS)-0833, 2021).", "Spin–orbit coupling is left out, which can move the gradients at and beside Pt. In our tests it moved some heavy elements' by next to nothing, and Bi's in Bi₂Se₃ by over half.", "We haven't compared a gradient at Pt with measurement, so the known error doesn't cover it."], "caution": "Some of these results are doubtful; see the notes after them.", "structure": {"cell": {"a": 3.445, "c": 8.33}, "sites": [["Zr", "2a", 0, 0, 0], ["Pt", "2a", 0, 0, 0.3392], ["Cu", "2a", 0, 0, 0.6724]], "relaxed_in": "r²SCAN", "starting_structure": "a calculated one from the Alexandria database"}, "values": {"sites": {"Zr": {"Vzz_1e21_V_per_m2": -0.26, "asymmetry": 0.0, "isotope": "91Zr", "quadrupole_coupling_size_MHz": 1.1, "highest_NQR_line_MHz": 0.329}, "Pt": {"Vzz_1e21_V_per_m2": -17.0, "asymmetry": 0.0, "Vzz_axis": "along c (along its bonds to Cu and Zr)"}, "Cu": {"Vzz_1e21_V_per_m2": -1.41, "asymmetry": 0.0, "isotope": "63Cu", "quadrupole_coupling_size_MHz": 7.5, "highest_NQR_line_MHz": 3.75}}}, "ground_state": {"method": "r²SCAN", "program": "dft", "energy_above_hull_meV_per_atom": 73, "magnetic_order": "none"}, "notes_on_the_results": {"notes": ["By Löwdin's projections in the DFT code, Pt's d orbitals hold 8.98 electrons, and dxy + dx²−y² − (dxz + dyz)/2 − dz² is +0.05, with z along the axis of Vzz. These counts move charge from anions to cations, so they compare only between sites with like neighbours, and to about 0.03 electron. A positive imbalance makes Vzz more positive, but uneven p orbitals, which aren't counted, often outweigh it.", "The gradient at Pt is what is left of large parts that cancel.", "At Zr and Cu, a coarser mesh of k-points may change the gradient by up to a quarter, or by 0.04 × 10²¹ V/m² where it is small."]}, "run_times": {"this_property": ["r²SCAN single point with electric field gradients (3 atoms, 21,952 k-points): 83 s on 4 vCPUs (Intel Xeon).", "r²SCAN single point with electric field gradients on a coarser k-mesh as a check (3 atoms, 8,000 k-points): 77 s on 4 vCPUs (Intel Xeon).", "r²SCAN single point (3 atoms, 4,608 k-points): 20 s on 4 vCPUs (AMD EPYC).", "Together these used 12 vCPU-minutes."]}}